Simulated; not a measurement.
{"formula": "K2MnAuBr6", "space_group": "I4/m", "property": "magnetic ground state among collinear orders", "method": {"name": "r²SCAN+U+rVV10 (U = 1.7 eV on Mn)", "program": "dft", "known_error": "On oxides and halides with a U in our tests, it told rightly whether a magnet has a net moment or is an antiferromagnet in 158 of 184, missed measured ordered moments by 0.3 μB on average, and gave an order to 10 of 11 that really have none. Its competing phases and elements may have used any of our builds. Put on one zero, their energies agreed within 0.13 meV per atom in nine of ten, but about one magnetic run in fifty ended in another state."}, "notes": ["The moments are spins alone, and a site's is that within a sphere whose radius is about 0.4 of its atom's shortest bond.", "A label such as Br2 counts that element's sites, in the structure's order.", "The values with spin–orbit coupling rest on a further run, with no atom moved and the spins started along c. All the others leave it out."], "caution": "Some of these results are doubtful; see the notes after them.", "values": {"magnetic_order": "ferrimagnetic", "kind_of_order_is_decided_in_this_method": false, "net_moment_μB_per_formula_unit": 4.0, "magnetisation_T": 0.16, "site_moments_μB": {"Mn": 4.39, "Au": -0.33, "Br2": -0.07}, "with_spin_orbit": {"sizes_of_spin_moments_μB": {"Mn": 4.4, "Au": 0.33}, "net_spin_moment_μB_per_formula_unit": 4.01}, "without_it_on_the_same_k_points": {"sizes_of_spin_moments_μB": {"Mn": 4.39, "Au": 0.33}, "net_spin_moment_μB_per_formula_unit": 4.0}, "list_of_orders": [{"order": "parallel spins on Mn with Au opposed", "energy_meV_per_magnetic_atom": 0}, {"order": "spins opposed in none of the Mn–Mn pairs at 7.19 Å and all at 7.68 Å", "energy_meV_per_magnetic_atom": 0.6}, {"order": "spins opposed in 1/4 of the Mn–Mn pairs at 7.19 Å and 1/4 at 7.68 Å", "energy_meV_per_magnetic_atom": 69}, {"order": "spins opposed in all of the Mn–Mn pairs at 7.19 Å and half at 7.68 Å", "energy_meV_per_magnetic_atom": 149}]}, "structure": {"cell": {"a": 7.188, "c": 11.51}, "sites": [["K", "4d", 0, 0.5, 0.25], ["Mn", "2a", 0, 0, 0], ["Au", "2b", 0, 0, 0.5], ["Br", "4e", 0, 0, 0.2239], ["Br", "8h", 0.1881, 0.3227, 0]], "relaxed_in": "r²SCAN+U+rVV10 (U = 1.7 eV on Mn)", "starting_structure": "a calculated one from the Alexandria database"}, "ground_state": {"method": "r²SCAN+U+rVV10", "program": "dft", "energy_above_hull_meV_per_atom": 68}, "notes_on_the_results": {"notes": ["By their coarse meshes of k-points, the list's energies can be several meV off.", "The crystal's relaxation moved far from the starting structure.", "The crystal's relaxation began in space group P-1 with 10 atoms in the primitive cell, and ended within 0.03 Å of the higher symmetry of space group I4/m.", "The magnetic order is undecided, since the lowest states are too close to rank with confidence. One of them has opposed spins and no net moment, and the values are for another. The pairs that Br bridges at over 140° are Au–Br–Mn at 5.08 Å (150°) and 5.76 Å (180°), all opposed.", "This is the lowest state found from ten collinear starts. The list's distances and energies, per Mn, are from rougher runs with fewer k-points, on the structure relaxed from parallel spins. With the two compared states relaxed and with the full k-points, the best other state whose large spins aren't parallel lies 0.5 meV per Mn higher. The gap depends on the order: in r²SCAN+U+rVV10 and on the same k-points, another state, with opposed spins and no net moment, has a gap that is 0.15 eV wider. The list leaves out further states, from +170 up. In the list, the state at +149 is a metal.", "The electrons with a U may settle in several states, and this is the lowest that a search found in this cell.", "The crystal has moments on Au, which has no U, and in our tests on such compounds the gap in r²SCAN+U+rVV10 was typically a third of HSE06's."]}}